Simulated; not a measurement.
{"formula": "LaRhAuSi2", "space_group": "I-4m2", "property": "Mössbauer parameters", "of": {"nucleus": "197Au"}, "method": {"name": "r²SCAN", "program": "dft", "known_error": "Those of linear gold(I) were 11 to 38% too small, and those of square-planar gold(III) up to 1.9 mm/s off, most of all where the measured one is near zero."}, "notes": ["Spin–orbit coupling is left out, which can move the gradients at and beside Au. In our tests it moved some heavy elements' by next to nothing, and Bi's in Bi₂Se₃ by over half.", "The line was fitted to shifts from −1.47 to +2.45 mm/s, so one outside that range may be further off."], "structure": {"cell": {"a": 4.276, "c": 10.11}, "sites": [["La", "2a", 0, 0, 0], ["Rh", "2c", 0, 0.5, 0.25], ["Au", "2d", 0, 0.5, 0.75], ["Si", "4e", 0, 0, 0.3798]], "relaxed_in": "r²SCAN", "starting_structure": "a calculated one from the Open Quantum Materials Database"}, "values": {"sites": {"Au": {"isomer_shift_mm_per_s": null, "quadrupole_splitting_mm_per_s": 0.12, "Vzz_1e21_V_per_m2": 1.09, "asymmetry": 0, "Vzz_axis": "along c"}}}, "ground_state": {"method": "r²SCAN", "program": "dft", "energy_above_hull_meV_per_atom": 99, "magnetic_order": "none"}, "notes_on_the_results": {"notes": ["The parameters are for atoms at rest. Velocities are for the γ ray of 77.3 keV. The splitting has the sign of eQVzz, for the ground level's tabulated quadrupole moment Q of +547 mb (Stone, IAEA, INDC(NDS)-0833, 2021).", "At Au the isomer shift comes out as +2.83 mm/s.", "By Löwdin's projections in the DFT code, Au's d orbitals hold 9.51 electrons, and dxy + dx²−y² − (dxz + dyz)/2 − dz² is +0.02, with z along the axis of Vzz. These counts move charge from anions to cations, so they compare only between sites with like neighbours, and to about 0.03 electron. A positive imbalance makes Vzz more positive, but uneven p orbitals, which aren't counted, often outweigh it.", "The isomer shift is against a source in Pt, from the density at the nucleus by a straight line that is fitted to the measured shifts of 12 sites. It misses those by nearly a fifth of their range, so the shift isn't given as a value."]}, "run_times": {"this_property": ["r²SCAN single point with electric field gradients (5 atoms, 4,608 k-points): 33 s on 4 vCPUs (Intel Xeon).", "r²SCAN single point with electric field gradients on a coarser k-mesh as a check (5 atoms, 2,025 k-points): 17 s on 4 vCPUs (Intel Xeon).", "r²SCAN single point (5 atoms, 972 k-points): 8 s on 4 vCPUs (AMD EPYC).", "Together these used 3.9 vCPU-minutes."]}}